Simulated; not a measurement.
{"material": "amorphous Ta₀.₆Ge₀.₄O₂.₃ on GaN", "family": "amorphous insulators on GaN and silicon carbide", "design": {"channel": "GaN", "host": "Ta", "guest": "Ge", "share": 0.4, "nitrogen": 0}, "what": "one periodic stack of amorphous Ta₀.₆Ge₀.₄O₂.₃ and GaN(0001), with two interfaces", "formula": "Ga120Ta20Ge13H18N120O85", "method": "Quenched from the melt with the learned potential PET-MAD, and partly relaxed in r²SCAN with the channel's inner planes held. The barriers use this stack's line-up, HSE06 edges for the channel, and dielectric-dependent PBE0 edges for the vibrating glass. The channel is two mirrored halves, whose backs are capped with hydrogen and face each other across a gap.", "check_against_measurements": {"summary": "Barriers for holes were compared with 18 photoemission values from three groups, mostly of simple oxides on GaN. A change of insulator within one group's values was 0.63 eV off, against 1.03 eV for predicting no change, but among the metal oxides alone it was hardly better than predicting no change. Barriers for electrons failed the same check (1.6 eV off, no better than no change), and oxynitrides, the interface's own dipole and the other properties are unchecked.", "properties": {"barrier for holes": {"bar": "missed, with an error in a change of 0.63 eV, where 0.5 was allowed and predicting no change gives 1.03", "least_change_taken_as_resolved": "0.65 eV"}}, "failed": {"barrier for electrons": "an error in a change of 1.63 eV, against a bar of 0.50 and 1.60 for predicting no change"}}, "known_limit": "Against 12 measured cases on GaN and SiC, ten of this method's conduction edges were within about 0.8 eV, as often high as low. MgO's was about 3 eV too low, and that of an oxide of Al and Ti 1.5 eV too high. So a change in the barrier for electrons between insulators was no better than predicting none.", "caveats": ["By our own rule, a cell is partly crystallised if its cations' strongest Bragg peak is over half a perfect crystal's. Glassy ones have 0.15 to 0.4 of it, and some lie between.", "The hybrid's gaps of these glasses can miss those of real films by about 2 eV either way. Silica's is 9.9 eV against a measured 8.9 (Afanas'ev and Stesmans, 2000), and MgO's barriers on GaN are 2.3 eV for holes and 0.1 for electrons, against a measured 1.2 and 2.8 (Supardan and colleagues, 2019)."], "against_photoemission": "This very pair wasn't compared. In the check's Ta₂O₅ on GaN, the insulator's conduction edge over the channel's valence edge is 0.78 eV above one group's measured value, and the barrier for holes is 0.44 eV above one group's measured value. This design may miss by another amount.", "quench_ps": 14.1, "partly_crystallised": false, "strongest_bragg_peak_of_the_cations": 0.296, "barriers_ev": {"electrons": 1.538, "holes": 1.565}, "r2scan_gap_at_one_k_point_ev": 2.337, "largest_force_left_ev_angstrom": 0.102, "structure_from_learned_potential": {"lattice_angstrom": [[9.567, 5.524, 0.0], [-9.567, 5.524, 0.0], [0.0, 0.0, 46.178]], "sites_fractional": [["Ga", 0.9916, 0.4924, 0.611], ["Ga", 0.1577, 0.832, 0.6054], ["Ga", 0.9954, 0.0012, 0.6059], ["Ga", 0.1658, 0.3314, 0.6064], ["Ga", 0.3268, 0.6639, 0.608], ["Ga", 0.3285, 0.161, 0.6046], ["Ga", 0.4991, 0.5032, 0.6066], ["Ga", 0.6624, 0.8301, 0.6072], ["Ga", 0.4921, 0.9945, 0.6062], ["Ga", 0.6632, 0.3287, 0.6107], ["Ga", 0.8319, 0.6689, 0.6061], ["Ga", 0.8294, 0.1637, 0.6071], ["N", 0.1565, 0.6612, 0.5948], ["N", 0.3278, 0.9949, 0.5914], ["N", 0.1626, 0.1638, 0.5921], ["N", 0.3305, 0.4992, 0.5933], ["N", 0.4951, 0.8283, 0.5938], ["N", 0.499, 0.3327, 0.5951], ["N", 0.6657, 0.6678, 0.5922], ["N", 0.8277, 0.9986, 0.5932], ["N", 0.6619, 0.1629, 0.5941], ["N", 0.8281, 0.4969, 0.5952], ["N", 0.9946, 0.8355, 0.5918], ["N", 0.9972, 0.3308, 0.5943], ["Ga", 0.1648, 0.6651, 0.5521], ["Ga", 0.3327, 0.9991, 0.5503], ["Ga", 0.1659, 0.1662, 0.5506], ["Ga", 0.3333, 0.5002, 0.5514], ["Ga", 0.4993, 0.8322, 0.5515], ["Ga", 0.5011, 0.3339, 0.552], ["Ga", 0.667, 0.6673, 0.5508], ["Ga", 0.8325, 0.9998, 0.5511], ["Ga", 0.6661, 0.1666, 0.5517], ["Ga", 0.8329, 0.4992, 0.5524], ["Ga", 0.9994, 0.8338, 0.5505], ["Ga", 0.9998, 0.3336, 0.5518], ["N", 0.0, 0.5, 0.5375], ["N", 0.1667, 0.8333, 0.5375], ["N", 0.0, 0.0, 0.5375], ["N", 0.1667, 0.3333, 0.5375], ["N", 0.3333, 0.6667, 0.5375], ["N", 0.3333, 0.1667, 0.5375], ["N", 0.5, 0.5, 0.5375], ["N", 0.6667, 0.8333, 0.5375], ["N", 0.5, 0.0, 0.5375], ["N", 0.6667, 0.3333, 0.5375], ["N", 0.8333, 0.6667, 0.5375], ["N", 0.8333, 0.1667, 0.5375], ["Ga", 0.0, 0.5, 0.4951], ["Ga", 0.1667, 0.8333, 0.4951], ["Ga", 0.0, 0.0, 0.4951], ["Ga", 0.1667, 0.3333, 0.4951], ["Ga", 0.3333, 0.6667, 0.4951], ["Ga", 0.3333, 0.1667, 0.4951], ["Ga", 0.5, 0.5, 0.4951], ["Ga", 0.6667, 0.8333, 0.4951], ["Ga", 0.5, 0.0, 0.4951], ["Ga", 0.6667, 0.3333, 0.4951], ["Ga", 0.8333, 0.6667, 0.4951], ["Ga", 0.8333, 0.1667, 0.4951], ["N", 0.1667, 0.6667, 0.4813], ["N", 0.3333, 1.0, 0.4813], ["N", 0.1667, 0.1667, 0.4813], ["N", 0.3333, 0.5, 0.4813], ["N", 0.5, 0.8333, 0.4813], ["N", 0.5, 0.3333, 0.4813], ["N", 0.6667, 0.6667, 0.4813], ["N", 0.8333, 1.0, 0.4813], ["N", 0.6667, 0.1667, 0.4813], ["N", 0.8333, 0.5, 0.4813], ["N", 0.0, 0.8333, 0.4813], ["N", 1.0, 0.3333, 0.4813], ["Ga", 0.1667, 0.6667, 0.4389], ["Ga", 0.3333, 1.0, 0.4389], ["Ga", 0.1667, 0.1667, 0.4389], ["Ga", 0.3333, 0.5, 0.4389], ["Ga", 0.5, 0.8333, 0.4389], ["Ga", 0.5, 0.3333, 0.4389], ["Ga", 0.6667, 0.6667, 0.4389], ["Ga", 0.8333, 1.0, 0.4389], ["Ga", 0.6667, 0.1667, 0.4389], ["Ga", 0.8333, 0.5, 0.4389], ["Ga", 0.0, 0.8333, 0.4389], ["Ga", 1.0, 0.3333, 0.4389], ["N", 0.0, 0.5, 0.425], ["N", 0.1667, 0.8333, 0.425], ["N", 0.0, 0.0, 0.425], ["N", 0.1667, 0.3333, 0.425], ["N", 0.3333, 0.6667, 0.425], ["N", 0.3333, 0.1667, 0.425], ["N", 0.5, 0.5, 0.425], ["N", 0.6667, 0.8333, 0.425], ["N", 0.5, 0.0, 0.425], ["N", 0.6667, 0.3333, 0.425], ["N", 0.8333, 0.6667, 0.425], ["N", 0.8333, 0.1667, 0.425], ["Ga", 0.0, 0.5, 0.3826], ["Ga", 0.1667, 0.8333, 0.3826], ["Ga", 0.0, 0.0, 0.3826], ["Ga", 0.1667, 0.3333, 0.3826], ["Ga", 0.3333, 0.6667, 0.3826], ["Ga", 0.3333, 0.1667, 0.3826], ["Ga", 0.5, 0.5, 0.3826], ["Ga", 0.6667, 0.8333, 0.3826], ["Ga", 0.5, 0.0, 0.3826], ["Ga", 0.6667, 0.3333, 0.3826], ["Ga", 0.8333, 0.6667, 0.3826], ["Ga", 0.8333, 0.1667, 0.3826], ["N", 0.1667, 0.6667, 0.3688], ["N", 0.3333, 1.0, 0.3688], ["N", 0.1667, 0.1667, 0.3688], ["N", 0.3333, 0.5, 0.3688], ["N", 0.5, 0.8333, 0.3688], ["N", 0.5, 0.3333, 0.3688], ["N", 0.6667, 0.6667, 0.3688], ["N", 0.8333, 1.0, 0.3688], ["N", 0.6667, 0.1667, 0.3688], ["N", 0.8333, 0.5, 0.3688], ["N", 0.0, 0.8333, 0.3688], ["N", 1.0, 0.3333, 0.3688], ["H", 0.3333, 1.0, 0.3467], ["H", 0.1667, 0.1667, 0.3467], ["H", 0.3333, 0.5, 0.3467], ["H", 0.5, 0.8333, 0.3467], ["H", 0.6667, 0.6667, 0.3467], ["H", 0.6667, 0.1667, 0.3467], ["H", 0.8333, 0.5, 0.3467], ["H", 0.0, 0.8333, 0.3467], ["H", 1.0, 0.3333, 0.3467], ["Ga", 0.0009, 0.5039, 0.9996], ["Ga", 0.1709, 0.8392, 0.0003], ["Ga", 0.0035, 0.0049, 0.0007], ["Ga", 0.1691, 0.3398, 0.9997], ["Ga", 0.3364, 0.6701, 0.0006], ["Ga", 0.3382, 0.1714, 0.002], ["Ga", 0.5043, 0.505, 0.9999], ["Ga", 0.6691, 0.8378, 0.0003], ["Ga", 0.5017, 0.0036, 0.0007], ["Ga", 0.6699, 0.3408, 0.0008], ["Ga", 0.8413, 0.6757, 0.9994], ["Ga", 0.8359, 0.1741, 0.9993], ["N", 0.1679, 0.6697, 0.0131], ["N", 0.3364, 0.0038, 0.0146], ["N", 0.1705, 0.1734, 0.0133], ["N", 0.3363, 0.5033, 0.0137], ["N", 0.5025, 0.8375, 0.015], ["N", 0.5038, 0.3391, 0.0146], ["N", 0.6729, 0.6719, 0.0131], ["N", 0.8362, 0.0066, 0.0132], ["N", 0.668, 0.1722, 0.0133], ["N", 0.8374, 0.5074, 0.014], ["N", 0.0038, 0.8386, 0.0147], ["N", 0.0029, 0.3393, 0.0142], ["Ga", 0.1666, 0.6668, 0.0558], ["Ga", 0.3337, 0.9999, 0.0565], ["Ga", 0.167, 0.1678, 0.0561], ["Ga", 0.3336, 0.5002, 0.056], ["Ga", 0.5004, 0.8338, 0.0565], ["Ga", 0.5009, 0.3345, 0.0565], ["Ga", 0.6679, 0.6674, 0.0558], ["Ga", 0.8336, 0.0011, 0.0558], ["Ga", 0.667, 0.1673, 0.0559], ["Ga", 0.8344, 0.5015, 0.0561], ["Ga", 0.0002, 0.8335, 0.0564], ["Ga", 0.0004, 0.3343, 0.0561], ["N", 0.0, 0.5, 0.0701], ["N", 0.1667, 0.8333, 0.0701], ["N", 0.0, 0.0, 0.0701], ["N", 0.1667, 0.3333, 0.0701], ["N", 0.3333, 0.6667, 0.0701], ["N", 0.3333, 0.1667, 0.0701], ["N", 0.5, 0.5, 0.0701], ["N", 0.6667, 0.8333, 0.0701], ["N", 0.5, 0.0, 0.0701], ["N", 0.6667, 0.3333, 0.0701], ["N", 0.8333, 0.6667, 0.0701], ["N", 0.8333, 0.1667, 0.0701], ["Ga", 0.0, 0.5, 0.1125], ["Ga", 0.1667, 0.8333, 0.1125], ["Ga", 0.0, 0.0, 0.1125], ["Ga", 0.1667, 0.3333, 0.1125], ["Ga", 0.3333, 0.6667, 0.1125], ["Ga", 0.3333, 0.1667, 0.1125], ["Ga", 0.5, 0.5, 0.1125], ["Ga", 0.6667, 0.8333, 0.1125], ["Ga", 0.5, 0.0, 0.1125], ["Ga", 0.6667, 0.3333, 0.1125], ["Ga", 0.8333, 0.6667, 0.1125], ["Ga", 0.8333, 0.1667, 0.1125], ["N", 0.1667, 0.6667, 0.1263], ["N", 0.3333, 1.0, 0.1263], ["N", 0.1667, 0.1667, 0.1263], ["N", 0.3333, 0.5, 0.1263], ["N", 0.5, 0.8333, 0.1263], ["N", 0.5, 0.3333, 0.1263], ["N", 0.6667, 0.6667, 0.1263], ["N", 0.8333, 1.0, 0.1263], ["N", 0.6667, 0.1667, 0.1263], ["N", 0.8333, 0.5, 0.1263], ["N", 0.0, 0.8333, 0.1263], ["N", 1.0, 0.3333, 0.1263], ["Ga", 0.1667, 0.6667, 0.1687], ["Ga", 0.3333, 1.0, 0.1687], ["Ga", 0.1667, 0.1667, 0.1687], ["Ga", 0.3333, 0.5, 0.1687], ["Ga", 0.5, 0.8333, 0.1687], ["Ga", 0.5, 0.3333, 0.1687], ["Ga", 0.6667, 0.6667, 0.1687], ["Ga", 0.8333, 1.0, 0.1687], ["Ga", 0.6667, 0.1667, 0.1687], ["Ga", 0.8333, 0.5, 0.1687], ["Ga", 0.0, 0.8333, 0.1687], ["Ga", 1.0, 0.3333, 0.1687], ["N", 0.0, 0.5, 0.1826], ["N", 0.1667, 0.8333, 0.1826], ["N", 0.0, 0.0, 0.1826], ["N", 0.1667, 0.3333, 0.1826], ["N", 0.3333, 0.6667, 0.1826], ["N", 0.3333, 0.1667, 0.1826], ["N", 0.5, 0.5, 0.1826], ["N", 0.6667, 0.8333, 0.1826], ["N", 0.5, 0.0, 0.1826], ["N", 0.6667, 0.3333, 0.1826], ["N", 0.8333, 0.6667, 0.1826], ["N", 0.8333, 0.1667, 0.1826], ["Ga", 0.0, 0.5, 0.225], ["Ga", 0.1667, 0.8333, 0.225], ["Ga", 0.0, 0.0, 0.225], ["Ga", 0.1667, 0.3333, 0.225], ["Ga", 0.3333, 0.6667, 0.225], ["Ga", 0.3333, 0.1667, 0.225], ["Ga", 0.5, 0.5, 0.225], ["Ga", 0.6667, 0.8333, 0.225], ["Ga", 0.5, 0.0, 0.225], ["Ga", 0.6667, 0.3333, 0.225], ["Ga", 0.8333, 0.6667, 0.225], ["Ga", 0.8333, 0.1667, 0.225], ["N", 0.1667, 0.6667, 0.2388], ["N", 0.3333, 1.0, 0.2388], ["N", 0.1667, 0.1667, 0.2388], ["N", 0.3333, 0.5, 0.2388], ["N", 0.5, 0.8333, 0.2388], ["N", 0.5, 0.3333, 0.2388], ["N", 0.6667, 0.6667, 0.2388], ["N", 0.8333, 1.0, 0.2388], ["N", 0.6667, 0.1667, 0.2388], ["N", 0.8333, 0.5, 0.2388], ["N", 0.0, 0.8333, 0.2388], ["N", 1.0, 0.3333, 0.2388], ["H", 0.3333, 1.0, 0.2609], ["H", 0.1667, 0.1667, 0.2609], ["H", 0.3333, 0.5, 0.2609], ["H", 0.5, 0.8333, 0.2609], ["H", 0.6667, 0.6667, 0.2609], ["H", 0.6667, 0.1667, 0.2609], ["H", 0.8333, 0.5, 0.2609], ["H", 0.0, 0.8333, 0.2609], ["H", 1.0, 0.3333, 0.2609], ["O", 0.4689, 0.1505, 0.7716], ["Ge", 0.8114, 0.9824, 0.6672], ["Ta", 0.6684, 0.65, 0.673], ["Ge", 0.8513, 0.4497, 0.7744], ["O", 0.4304, 0.3815, 0.7906], ["O", 0.2307, 0.5423, 0.7057], ["O", 0.9616, 0.5816, 0.7492], ["O", 0.4678, 0.9251, 0.8], ["O", 0.5764, 0.0334, 0.7409], ["O", 0.0278, 0.5851, 0.8602], ["Ta", 0.3108, 0.9707, 0.6695], ["Ta", 0.0413, 0.8738, 0.9368], ["O", 0.7377, 0.3861, 0.8525], ["O", 0.2638, 0.948, 0.8004], ["O", 0.4332, 0.9584, 0.644], ["O", 0.3695, 0.5044, 0.7499], ["O", 0.247, 0.3504, 0.86], ["O", 0.1839, 0.3018, 0.6448], ["O", 0.5649, 0.6204, 0.7057], ["Ge", 0.1233, 0.1984, 0.8416], ["O", 0.991, 0.9424, 0.7926], ["O", 0.522, 0.6143, 0.8485], ["O", 0.8537, 0.2145, 0.9606], ["O", 0.8798, 0.6897, 0.9579], ["O", 0.5027, 0.635, 0.9086], ["Ta", 0.3931, 0.958, 0.8367], ["O", 0.3753, 0.7753, 0.7513], ["O", 0.7066, 0.2499, 0.6997], ["O", 0.1448, 0.0029, 0.6859], ["O", 0.2095, 0.8909, 0.7461], ["O", 0.6739, 0.842, 0.6476], ["Ge", 0.8803, 0.5373, 0.8396], ["O", 0.8235, 0.1473, 0.6486], ["O", 0.4984, 0.5042, 0.961], ["O", 0.8187, 0.3691, 0.9092], ["O", 0.211, 0.1075, 0.8324], ["O", 0.4098, 0.3409, 0.9105], ["O", 0.3741, 0.7884, 0.9057], ["Ta", 0.5672, 0.3144, 0.6951], ["O", 0.8364, 0.8462, 0.6865], ["O", 0.0383, 0.707, 0.9121], ["O", 0.9879, 0.7313, 0.6954], ["O", 0.1026, 0.356, 0.7536], ["O", 0.0972, 0.2567, 0.8085], ["O", 0.299, 0.5155, 0.8063], ["O", 0.3526, 0.69, 0.9612], ["Ge", 0.7054, 0.7198, 0.8379], ["Ge", 0.5264, 0.3271, 0.771], ["O", 0.6967, 0.4486, 0.7823], ["O", 0.6911, 0.3879, 0.9614], ["Ge", 0.9892, 0.8501, 0.6673], ["O", 0.9608, 0.1853, 0.9117], ["O", 0.409, 0.3267, 0.6806], ["O", 0.4684, 0.773, 0.697], ["O", 0.8403, 0.0567, 0.7576], ["O", 0.8252, 0.6623, 0.8371], ["O", 0.2155, 0.1705, 0.7698], ["Ta", 0.2217, 0.2044, 0.672], ["O", 0.7186, 0.835, 0.8654], ["Ta", 0.3754, 0.1675, 0.9239], ["O", 0.8965, 0.807, 0.7452], ["Ta", 0.5127, 0.7671, 0.8792], ["Ta", 0.4, 0.9508, 0.7653], ["O", 0.0118, 0.988, 0.9614], ["Ta", 0.4997, 0.839, 0.9424], ["O", 0.9785, 0.0099, 0.6474], ["O", 0.5487, 0.355, 0.7327], ["O", 0.9422, 0.5081, 0.8067], ["O", 0.1455, 0.245, 0.7044], ["O", 0.5374, 0.557, 0.6444], ["O", 0.9376, 0.3085, 0.7027], ["Ta", 0.4677, 0.6826, 0.7339], ["Ge", 0.1728, 0.0425, 0.7967], ["O", 0.6418, 0.9183, 0.9066], ["Ta", 0.8247, 0.5088, 0.9366], ["Ge", 0.3063, 0.6833, 0.6808], ["Ta", 0.8502, 0.0158, 0.8919], ["O", 0.7598, 0.1376, 0.8729], ["O", 0.6939, 0.5356, 0.9134], ["Ta", 0.7613, 0.142, 0.7315], ["O", 0.7149, 0.8001, 0.8053], ["O", 0.1471, 0.3514, 0.9597], ["Ge", 0.1071, 0.3726, 0.7162], ["O", 0.2477, 0.8003, 0.6895], ["O", 0.1289, 0.8498, 0.6444], ["O", 0.4317, 0.1105, 0.6947], ["O", 0.3703, 0.1781, 0.9626], ["O", 0.9695, 0.0813, 0.8588], ["O", 0.5071, 0.8872, 0.851], ["O", 0.1688, 0.8591, 0.961], ["Ta", 0.6779, 0.2384, 0.8799], ["O", 0.6988, 0.5012, 0.683], ["O", 0.5096, 0.1335, 0.8523], ["Ta", 0.0287, 0.7598, 0.7341], ["Ta", 0.8205, 0.8885, 0.7714], ["O", 0.287, 0.6253, 0.6461], ["Ge", 0.3314, 0.5118, 0.8424], ["Ta", 0.1624, 0.6696, 0.8901], ["O", 0.9131, 0.9058, 0.9086], ["Ta", 0.005, 0.3399, 0.9374], ["O", 0.9579, 0.4435, 0.6498], ["O", 0.2497, 0.8438, 0.8613], ["O", 0.305, 0.1239, 0.6435], ["O", 0.2017, 0.0201, 0.9131], ["O", 0.5304, 0.1609, 0.9093], ["O", 0.5005, 0.9882, 0.9604], ["Ge", 0.8249, 0.299, 0.668], ["O", 0.6414, 0.7854, 0.752], ["O", 0.8458, 0.7113, 0.6451], ["O", 0.6489, 0.8364, 0.9608], ["O", 0.8108, 0.2934, 0.7582], ["Ge", 0.5306, 0.5107, 0.9252], ["O", 0.3107, 0.6286, 0.8644], ["O", 0.9784, 0.4935, 0.9583], ["Ta", 0.2446, 0.359, 0.7791], ["O", 0.7682, 0.0349, 0.6995], ["O", 0.6667, 0.2911, 0.6498], ["O", 0.1147, 0.5018, 0.9092]]}, "structure_after_r2scan": {"lattice_angstrom": [[9.567, 5.524, 0.0], [-9.567, 5.524, 0.0], [0.0, 0.0, 46.178]], "sites_fractional": [["Ga", 0.9933, 0.4915, 0.6112], ["Ga", 0.1598, 0.8312, 0.6055], ["Ga", 0.9974, 0.0008, 0.6059], ["Ga", 0.1678, 0.3309, 0.607], ["Ga", 0.3277, 0.663, 0.6081], ["Ga", 0.3304, 0.1604, 0.6049], ["Ga", 0.501, 0.5032, 0.6069], ["Ga", 0.6641, 0.8296, 0.6072], ["Ga", 0.4941, 0.9938, 0.6064], ["Ga", 0.6645, 0.3277, 0.6109], ["Ga", 0.8338, 0.6682, 0.6061], ["Ga", 0.8311, 0.1628, 0.6073], ["N", 0.1578, 0.6605, 0.5948], ["N", 0.3298, 0.9944, 0.5917], ["N", 0.1648, 0.1637, 0.5924], ["N", 0.3322, 0.4987, 0.5936], ["N", 0.4965, 0.8276, 0.594], ["N", 0.5006, 0.3324, 0.5953], ["N", 0.6676, 0.6675, 0.5924], ["N", 0.8296, 0.9981, 0.5933], ["N", 0.6637, 0.1624, 0.5944], ["N", 0.8295, 0.4959, 0.5954], ["N", 0.9968, 0.8353, 0.592], ["N", 0.9991, 0.3299, 0.5946], ["Ga", 0.1648, 0.665, 0.5521], ["Ga", 0.3329, 0.9991, 0.5504], ["Ga", 0.1662, 0.1664, 0.5507], ["Ga", 0.3333, 0.5, 0.5515], ["Ga", 0.4994, 0.8322, 0.5516], ["Ga", 0.5013, 0.3339, 0.5521], ["Ga", 0.6671, 0.6672, 0.5509], ["Ga", 0.8326, 0.9998, 0.5511], ["Ga", 0.6662, 0.1665, 0.5518], ["Ga", 0.833, 0.499, 0.5525], ["Ga", 0.9995, 0.8338, 0.5505], ["Ga", 0.0001, 0.3335, 0.552], ["N", 0.0, 0.5, 0.5375], ["N", 0.1667, 0.8333, 0.5375], ["N", 0.0, 0.0, 0.5375], ["N", 0.1667, 0.3333, 0.5375], ["N", 0.3333, 0.6667, 0.5375], ["N", 0.3333, 0.1667, 0.5375], ["N", 0.5, 0.5, 0.5375], ["N", 0.6667, 0.8333, 0.5375], ["N", 0.5, 0.0, 0.5375], ["N", 0.6667, 0.3333, 0.5375], ["N", 0.8333, 0.6667, 0.5375], ["N", 0.8333, 0.1667, 0.5375], ["Ga", 0.0, 0.5, 0.4951], ["Ga", 0.1667, 0.8333, 0.4951], ["Ga", 0.0, 0.0, 0.4951], ["Ga", 0.1667, 0.3333, 0.4951], ["Ga", 0.3333, 0.6667, 0.4951], ["Ga", 0.3333, 0.1667, 0.4951], ["Ga", 0.5, 0.5, 0.4951], ["Ga", 0.6667, 0.8333, 0.4951], ["Ga", 0.5, 0.0, 0.4951], ["Ga", 0.6667, 0.3333, 0.4951], ["Ga", 0.8333, 0.6667, 0.4951], ["Ga", 0.8333, 0.1667, 0.4951], ["N", 0.1667, 0.6667, 0.4813], ["N", 0.3333, 1.0, 0.4813], ["N", 0.1667, 0.1667, 0.4813], ["N", 0.3333, 0.5, 0.4813], ["N", 0.5, 0.8333, 0.4813], ["N", 0.5, 0.3333, 0.4813], ["N", 0.6667, 0.6667, 0.4813], ["N", 0.8333, 1.0, 0.4813], ["N", 0.6667, 0.1667, 0.4813], ["N", 0.8333, 0.5, 0.4813], ["N", 0.0, 0.8333, 0.4813], ["N", 1.0, 0.3333, 0.4813], ["Ga", 0.1667, 0.6667, 0.4389], ["Ga", 0.3333, 1.0, 0.4389], ["Ga", 0.1667, 0.1667, 0.4389], ["Ga", 0.3333, 0.5, 0.4389], ["Ga", 0.5, 0.8333, 0.4389], ["Ga", 0.5, 0.3333, 0.4389], ["Ga", 0.6667, 0.6667, 0.4389], ["Ga", 0.8333, 1.0, 0.4389], ["Ga", 0.6667, 0.1667, 0.4389], ["Ga", 0.8333, 0.5, 0.4389], ["Ga", 0.0, 0.8333, 0.4389], ["Ga", 1.0, 0.3333, 0.4389], ["N", 0.0, 0.5, 0.425], ["N", 0.1667, 0.8333, 0.425], ["N", 0.0, 0.0, 0.425], ["N", 0.1667, 0.3333, 0.425], ["N", 0.3333, 0.6667, 0.425], ["N", 0.3333, 0.1667, 0.425], ["N", 0.5, 0.5, 0.425], ["N", 0.6667, 0.8333, 0.425], ["N", 0.5, 0.0, 0.425], ["N", 0.6667, 0.3333, 0.425], ["N", 0.8333, 0.6667, 0.425], ["N", 0.8333, 0.1667, 0.425], ["Ga", 0.0, 0.5, 0.3826], ["Ga", 0.1667, 0.8333, 0.3826], ["Ga", 0.0, 0.0, 0.3826], ["Ga", 0.1667, 0.3333, 0.3826], ["Ga", 0.3333, 0.6667, 0.3826], ["Ga", 0.3333, 0.1667, 0.3826], ["Ga", 0.5, 0.5, 0.3826], ["Ga", 0.6667, 0.8333, 0.3826], ["Ga", 0.5, 0.0, 0.3826], ["Ga", 0.6667, 0.3333, 0.3826], ["Ga", 0.8333, 0.6667, 0.3826], ["Ga", 0.8333, 0.1667, 0.3826], ["N", 0.1667, 0.6667, 0.3688], ["N", 0.3333, 1.0, 0.3688], ["N", 0.1667, 0.1667, 0.3688], ["N", 0.3333, 0.5, 0.3688], ["N", 0.5, 0.8333, 0.3688], ["N", 0.5, 0.3333, 0.3688], ["N", 0.6667, 0.6667, 0.3688], ["N", 0.8333, 1.0, 0.3688], ["N", 0.6667, 0.1667, 0.3688], ["N", 0.8333, 0.5, 0.3688], ["N", 0.0, 0.8333, 0.3688], ["N", 1.0, 0.3333, 0.3688], ["H", 0.3333, 1.0, 0.3467], ["H", 0.1667, 0.1667, 0.3467], ["H", 0.3333, 0.5, 0.3467], ["H", 0.5, 0.8333, 0.3467], ["H", 0.6667, 0.6667, 0.3467], ["H", 0.6667, 0.1667, 0.3467], ["H", 0.8333, 0.5, 0.3467], ["H", 0.0, 0.8333, 0.3467], ["H", 1.0, 0.3333, 0.3467], ["Ga", 0.0003, 0.5015, 0.9995], ["Ga", 0.1703, 0.8374, 0.0006], ["Ga", 0.0026, 0.0021, 0.0008], ["Ga", 0.1682, 0.3377, 0.9998], ["Ga", 0.336, 0.6685, 0.0009], ["Ga", 0.3383, 0.1697, 0.0019], ["Ga", 0.5037, 0.5031, 0.0], ["Ga", 0.6684, 0.8357, 0.0005], ["Ga", 0.5011, 0.0013, 0.0007], ["Ga", 0.6692, 0.3389, 0.001], ["Ga", 0.8411, 0.6732, 0.9993], ["Ga", 0.8355, 0.1722, 0.9996], ["N", 0.1672, 0.6677, 0.0132], ["N", 0.3364, 0.0022, 0.0147], ["N", 0.1702, 0.1712, 0.0132], ["N", 0.3358, 0.5014, 0.0138], ["N", 0.5022, 0.8359, 0.0152], ["N", 0.5034, 0.3375, 0.0147], ["N", 0.6727, 0.6699, 0.0132], ["N", 0.8359, 0.0048, 0.0133], ["N", 0.6674, 0.1703, 0.0134], ["N", 0.8373, 0.5055, 0.0141], ["N", 0.0031, 0.8363, 0.0148], ["N", 0.0026, 0.3378, 0.0144], ["Ga", 0.1664, 0.6665, 0.0558], ["Ga", 0.3338, 0.9998, 0.0566], ["Ga", 0.167, 0.1676, 0.056], ["Ga", 0.3335, 0.5, 0.056], ["Ga", 0.5003, 0.8337, 0.0566], ["Ga", 0.5008, 0.3343, 0.0565], ["Ga", 0.6679, 0.6671, 0.0557], ["Ga", 0.8335, 0.0008, 0.0558], ["Ga", 0.6667, 0.167, 0.0559], ["Ga", 0.8344, 0.5014, 0.0561], ["Ga", 0.0, 0.8332, 0.0564], ["Ga", 0.0004, 0.3342, 0.0562], ["N", 0.0, 0.5, 0.0701], ["N", 0.1667, 0.8333, 0.0701], ["N", 0.0, 0.0, 0.0701], ["N", 0.1667, 0.3333, 0.0701], ["N", 0.3333, 0.6667, 0.0701], ["N", 0.3333, 0.1667, 0.0701], ["N", 0.5, 0.5, 0.0701], ["N", 0.6667, 0.8333, 0.0701], ["N", 0.5, 0.0, 0.0701], ["N", 0.6667, 0.3333, 0.0701], ["N", 0.8333, 0.6667, 0.0701], ["N", 0.8333, 0.1667, 0.0701], ["Ga", 0.0, 0.5, 0.1125], ["Ga", 0.1667, 0.8333, 0.1125], ["Ga", 0.0, 0.0, 0.1125], ["Ga", 0.1667, 0.3333, 0.1125], ["Ga", 0.3333, 0.6667, 0.1125], ["Ga", 0.3333, 0.1667, 0.1125], ["Ga", 0.5, 0.5, 0.1125], ["Ga", 0.6667, 0.8333, 0.1125], ["Ga", 0.5, 0.0, 0.1125], ["Ga", 0.6667, 0.3333, 0.1125], ["Ga", 0.8333, 0.6667, 0.1125], ["Ga", 0.8333, 0.1667, 0.1125], ["N", 0.1667, 0.6667, 0.1263], ["N", 0.3333, 1.0, 0.1263], ["N", 0.1667, 0.1667, 0.1263], ["N", 0.3333, 0.5, 0.1263], ["N", 0.5, 0.8333, 0.1263], ["N", 0.5, 0.3333, 0.1263], ["N", 0.6667, 0.6667, 0.1263], ["N", 0.8333, 1.0, 0.1263], ["N", 0.6667, 0.1667, 0.1263], ["N", 0.8333, 0.5, 0.1263], ["N", 0.0, 0.8333, 0.1263], ["N", 1.0, 0.3333, 0.1263], ["Ga", 0.1667, 0.6667, 0.1687], ["Ga", 0.3333, 1.0, 0.1687], ["Ga", 0.1667, 0.1667, 0.1687], ["Ga", 0.3333, 0.5, 0.1687], ["Ga", 0.5, 0.8333, 0.1687], ["Ga", 0.5, 0.3333, 0.1687], ["Ga", 0.6667, 0.6667, 0.1687], ["Ga", 0.8333, 1.0, 0.1687], ["Ga", 0.6667, 0.1667, 0.1687], ["Ga", 0.8333, 0.5, 0.1687], ["Ga", 0.0, 0.8333, 0.1687], ["Ga", 1.0, 0.3333, 0.1687], ["N", 0.0, 0.5, 0.1826], ["N", 0.1667, 0.8333, 0.1826], ["N", 0.0, 0.0, 0.1826], ["N", 0.1667, 0.3333, 0.1826], ["N", 0.3333, 0.6667, 0.1826], ["N", 0.3333, 0.1667, 0.1826], ["N", 0.5, 0.5, 0.1826], ["N", 0.6667, 0.8333, 0.1826], ["N", 0.5, 0.0, 0.1826], ["N", 0.6667, 0.3333, 0.1826], ["N", 0.8333, 0.6667, 0.1826], ["N", 0.8333, 0.1667, 0.1826], ["Ga", 0.0, 0.5, 0.225], ["Ga", 0.1667, 0.8333, 0.225], ["Ga", 0.0, 0.0, 0.225], ["Ga", 0.1667, 0.3333, 0.225], ["Ga", 0.3333, 0.6667, 0.225], ["Ga", 0.3333, 0.1667, 0.225], ["Ga", 0.5, 0.5, 0.225], ["Ga", 0.6667, 0.8333, 0.225], ["Ga", 0.5, 0.0, 0.225], ["Ga", 0.6667, 0.3333, 0.225], ["Ga", 0.8333, 0.6667, 0.225], ["Ga", 0.8333, 0.1667, 0.225], ["N", 0.1667, 0.6667, 0.2388], ["N", 0.3333, 1.0, 0.2388], ["N", 0.1667, 0.1667, 0.2388], ["N", 0.3333, 0.5, 0.2388], ["N", 0.5, 0.8333, 0.2388], ["N", 0.5, 0.3333, 0.2388], ["N", 0.6667, 0.6667, 0.2388], ["N", 0.8333, 1.0, 0.2388], ["N", 0.6667, 0.1667, 0.2388], ["N", 0.8333, 0.5, 0.2388], ["N", 0.0, 0.8333, 0.2388], ["N", 1.0, 0.3333, 0.2388], ["H", 0.3333, 1.0, 0.2609], ["H", 0.1667, 0.1667, 0.2609], ["H", 0.3333, 0.5, 0.2609], ["H", 0.5, 0.8333, 0.2609], ["H", 0.6667, 0.6667, 0.2609], ["H", 0.6667, 0.1667, 0.2609], ["H", 0.8333, 0.5, 0.2609], ["H", 0.0, 0.8333, 0.2609], ["H", 1.0, 0.3333, 0.2609], ["O", 0.4746, 0.1473, 0.7727], ["Ge", 0.8165, 0.9805, 0.6671], ["Ta", 0.6752, 0.6484, 0.6728], ["Ge", 0.8591, 0.4479, 0.7738], ["O", 0.436, 0.3773, 0.7899], ["O", 0.2338, 0.5422, 0.7061], ["O", 0.9714, 0.5806, 0.7494], ["O", 0.4695, 0.9204, 0.8007], ["O", 0.5836, 0.0319, 0.7417], ["O", 0.0242, 0.5774, 0.8608], ["Ta", 0.316, 0.9692, 0.6698], ["Ta", 0.0404, 0.8676, 0.9367], ["O", 0.7385, 0.378, 0.8525], ["O", 0.265, 0.9424, 0.8008], ["O", 0.4394, 0.9579, 0.6446], ["O", 0.3759, 0.5016, 0.7496], ["O", 0.2452, 0.3441, 0.8602], ["O", 0.1891, 0.3027, 0.6455], ["O", 0.5754, 0.619, 0.7062], ["Ge", 0.1242, 0.1924, 0.8412], ["O", 0.9928, 0.9399, 0.7945], ["O", 0.5208, 0.607, 0.8491], ["O", 0.8524, 0.2099, 0.961], ["O", 0.8792, 0.6832, 0.9583], ["O", 0.4989, 0.6292, 0.9095], ["Ta", 0.3909, 0.9527, 0.8369], ["O", 0.3858, 0.7738, 0.7516], ["O", 0.7102, 0.2448, 0.7], ["O", 0.1493, 0.001, 0.6863], ["O", 0.2172, 0.8886, 0.7465], ["O", 0.6789, 0.8399, 0.6476], ["Ge", 0.8797, 0.5292, 0.8391], ["O", 0.826, 0.1445, 0.649], ["O", 0.4971, 0.4968, 0.9612], ["O", 0.8181, 0.3609, 0.9097], ["O", 0.2138, 0.103, 0.8327], ["O", 0.4059, 0.3337, 0.911], ["O", 0.3723, 0.7805, 0.9058], ["Ta", 0.5731, 0.3127, 0.6944], ["O", 0.842, 0.8456, 0.6866], ["O", 0.0389, 0.701, 0.9127], ["O", 0.9909, 0.7286, 0.6948], ["O", 0.1081, 0.3546, 0.7534], ["O", 0.1024, 0.2536, 0.8082], ["O", 0.3044, 0.5108, 0.8059], ["O", 0.3522, 0.6848, 0.9616], ["Ge", 0.7042, 0.7114, 0.8376], ["Ge", 0.5342, 0.3242, 0.7705], ["O", 0.7041, 0.4447, 0.7826], ["O", 0.6919, 0.3839, 0.9617], ["Ge", 0.9946, 0.8495, 0.6672], ["O", 0.9557, 0.1751, 0.9122], ["O", 0.4136, 0.3271, 0.6816], ["O", 0.4738, 0.7682, 0.6966], ["O", 0.8462, 0.0531, 0.758], ["O", 0.8237, 0.6537, 0.8386], ["O", 0.2188, 0.165, 0.7698], ["Ta", 0.2272, 0.2035, 0.6722], ["O", 0.717, 0.8266, 0.8653], ["Ta", 0.3754, 0.1609, 0.924], ["O", 0.9099, 0.8062, 0.7461], ["Ta", 0.5116, 0.7592, 0.8788], ["Ta", 0.4062, 0.9478, 0.7656], ["O", 0.009, 0.9799, 0.9618], ["Ta", 0.4984, 0.8324, 0.9423], ["O", 0.9838, 0.0093, 0.6476], ["O", 0.5594, 0.3519, 0.7325], ["O", 0.9468, 0.5036, 0.8067], ["O", 0.1508, 0.2427, 0.7048], ["O", 0.5402, 0.5537, 0.6449], ["O", 0.9428, 0.3066, 0.7027], ["Ta", 0.475, 0.6796, 0.7335], ["Ge", 0.1751, 0.0375, 0.7968], ["O", 0.6409, 0.9095, 0.9068], ["Ta", 0.8235, 0.5026, 0.9364], ["Ge", 0.31, 0.6822, 0.681], ["Ta", 0.8484, 0.0077, 0.8914], ["O", 0.7567, 0.1285, 0.8735], ["O", 0.6905, 0.5283, 0.9138], ["Ta", 0.7677, 0.1383, 0.7317], ["O", 0.7175, 0.7923, 0.8051], ["O", 0.1435, 0.3452, 0.96], ["Ge", 0.1123, 0.3711, 0.716], ["O", 0.2531, 0.7998, 0.6908], ["O", 0.1347, 0.849, 0.6447], ["O", 0.4336, 0.1082, 0.6953], ["O", 0.3729, 0.1721, 0.9629], ["O", 0.971, 0.0766, 0.8588], ["O", 0.5052, 0.8814, 0.8517], ["O", 0.1672, 0.8538, 0.9614], ["Ta", 0.6766, 0.2308, 0.8799], ["O", 0.7064, 0.5005, 0.6832], ["O", 0.5059, 0.126, 0.8534], ["Ta", 0.0384, 0.7574, 0.7332], ["Ta", 0.8262, 0.8842, 0.7714], ["O", 0.2855, 0.6247, 0.6462], ["Ge", 0.3302, 0.5042, 0.8421], ["Ta", 0.1616, 0.6629, 0.8901], ["O", 0.9114, 0.8999, 0.909], ["Ta", 0.0021, 0.3327, 0.9371], ["O", 0.9593, 0.4411, 0.65], ["O", 0.2494, 0.8373, 0.862], ["O", 0.3112, 0.1241, 0.644], ["O", 0.2005, 0.0133, 0.9137], ["O", 0.5329, 0.1565, 0.9102], ["O", 0.4988, 0.9806, 0.9607], ["Ge", 0.828, 0.2961, 0.6682], ["O", 0.6482, 0.7811, 0.7519], ["O", 0.8514, 0.7096, 0.6452], ["O", 0.6467, 0.8303, 0.9613], ["O", 0.8193, 0.2906, 0.7584], ["Ge", 0.5266, 0.5034, 0.9252], ["O", 0.3099, 0.6205, 0.8645], ["O", 0.9766, 0.4875, 0.9585], ["Ta", 0.2499, 0.3544, 0.7784], ["O", 0.775, 0.0317, 0.6997], ["O", 0.6683, 0.2899, 0.6504], ["O", 0.114, 0.4963, 0.9097]]}, "definitions": "The barrier for holes is the channel's valence edge less the insulator's, and that for electrons is the insulator's conduction edge less the channel's. By our own rule, the glass's valence edge passes over one filled level for every 20 anions, which in oxides usually puts it 0.2 to 0.7 eV under the highest, and with nitrogen can put it further. Its conduction edge passes over up to as many empty levels that are spread over fewer than ten atoms.", "run_times": ["r²SCAN and HSE06 on the channel's crystal (4 atoms): 11 s on 16 vCPUs (Intel Xeon).", "melt, quench and vibrations of the glass with PET-MAD, 6 runs (99 atoms): 1,919 to 2,270 s each on 4 vCPUs (AMD EPYC).", "r²SCAN relaxation of the glass in the DFT code, 6 runs (99 atoms): 188 to 647 s each on 16 vCPUs (AMD EPYC, Intel Xeon).", "levels of the glass in the DFT code, once with HSE06 and twice with dielectric-dependent PBE0, 6 runs (99 atoms): 262 to 554 s each on 16 vCPUs (AMD EPYC, Intel Xeon).", "melt and quench of the insulator on the channel with PET-MAD, 10 runs (286 atoms): 728 to 1,750 s each on 16 vCPUs (AMD EPYC, Intel Xeon).", "r²SCAN relaxation of the stack in the DFT code, 10 runs (376 atoms): 427 to 840 s each on 16 vCPUs (AMD EPYC, Intel Xeon)."]}